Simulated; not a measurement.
{"formula": "Cs6I2Br3", "space_group": "C2/m", "property": "magnetic ground state among collinear orders", "method": {"name": "r²SCAN+rVV10", "program": "dft", "known_error": "On insulators without a U in our tests, it told rightly whether a magnet has a net moment or is an antiferromagnet in 124 of 135, missed measured ordered moments by 0.4 μB on average, and gave an order to 9 of 22 that really have none. Its competing phases and elements may have used any of our builds. Put on one zero, their energies agreed within 0.13 meV per atom in nine of ten, but about one magnetic run in fifty ended in another state."}, "notes": ["The moments are spins alone, and a site's is that within a sphere whose radius is about 0.4 of its atom's shortest bond.", "A label such as Cs1 counts that element's sites, in the structure's order.", "The values leave out spin–orbit coupling."], "caution": "Some of these results are doubtful; see the notes after them.", "structure": {"cell": {"a": 9.099, "b": 15.746, "c": 9.078, "beta": 109.59}, "sites": [["Cs", "4i", 0.2619, 0, 0.2666], ["Cs", "8j", 0.2491, 0.1633, 0.7362], ["I", "4g", 0, 0.1658, 0], ["Br", "2c", 0, 0, 0.5], ["Br", "4h", 0, 0.3299, 0.5]], "relaxed_in": "r²SCAN+rVV10", "starting_structure": "a calculated one from the Alexandria database"}, "values": {"magnetic_order": "antiferromagnetic", "kind_of_order_is_decided_in_this_method": true, "net_moment_μB_per_formula_unit": 0.0, "site_moments_μB": {"Cs1": [0.02, -0.02], "Cs2": [0.02, -0.02]}, "list_of_orders": [{"order": "the ground state's order (spins opposed in all of the Cs1–Cs1 pairs at 4.94 Å, 1/4 of the Cs2–Cs2 pairs at 5.09 Å, half at 7.24 Å, half of the Cs1–Cs2 pairs at 7.30 Å and none of the Cs1–Cs1 pairs at 7.36 Å)", "energy_meV_per_magnetic_atom": -2.1}, {"order": "spins opposed in none of the Cs1–Cs1 pairs at 4.94 Å, 3/4 of the Cs2–Cs2 pairs at 5.09 Å, half at 7.24 Å, half of the Cs1–Cs2 pairs at 7.30 Å and all of the Cs1–Cs1 pairs at 7.36 Å", "energy_meV_per_magnetic_atom": -1.7}, {"order": "spins opposed in none of the Cs1–Cs1 pairs at 4.94 Å, half of the Cs2–Cs2 pairs at 5.09 Å, none at 7.24 Å, all of the Cs1–Cs2 pairs at 7.30 Å and none of the Cs1–Cs1 pairs at 7.36 Å", "energy_meV_per_magnetic_atom": -1.6}, {"order": "spins opposed in all of the Cs1–Cs1 pairs at 4.94 Å, all of the Cs2–Cs2 pairs at 5.09 Å, all at 7.24 Å, all of the Cs1–Cs2 pairs at 7.30 Å and all of the Cs1–Cs1 pairs at 7.36 Å", "energy_meV_per_magnetic_atom": -1.4}, {"order": "parallel spins", "energy_meV_per_magnetic_atom": 0}]}, "ground_state": {"method": "r²SCAN+rVV10", "program": "dft", "energy_above_hull_meV_per_atom": 58}, "notes_on_the_results": {"notes": ["By their coarse meshes of k-points, the list's energies can be several meV off.", "Spins are opposed in all of the Cs1–Cs1 pairs at 4.94 Å and in all of the Cs1–Cs2 pairs at 5.01 Å. Each spin is spread over several atoms or lies between them. The spin density's absolute value adds up to 0.94 μB per formula unit, and the moments within atomic spheres, without their signs, to 0.10. The state that counts as parallel spins has a net moment of 1.00 μB per formula unit.", "This is the lowest state found from 17 collinear starts. The list's distances and energies, per Cs, are from rougher runs with fewer k-points, on the structure relaxed from parallel spins. With the full k-points, and relaxed only where that promised a gain, this state lies 2.1 meV per Cs below parallel spins. Relaxing this order promised next to no gain, so its structure is the one to which the parallel start relaxed. Most of the moment lies outside the spheres of the atoms that count as magnetic, so these energies aren't couplings between those atoms' spins. The list leaves out the starts that lost their opposed spins, or that were compared only on other k-points. In the list, the state at 0 is a metal."]}}